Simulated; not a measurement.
{"formula": "YScAl2", "space_group": "P4/mmm", "property": "surface energy and work function", "of": {"face": "(1 0 2)", "termination": "Al, with YSc at 0.12 Å beneath it as cut"}, "method": {"name": "r²SCAN on a slab", "program": "dft", "known_error": "In our r²SCAN tests, work functions were 0.2 eV too low on average and up to 0.7 (37 faces of 16 crystals), and five elements' mean surface energies within 21% of measurement; compounds' are untested."}, "notes": ["The surface stress is rough: in our test on one face of a metal, it went from 0.8 to 1.9 N/m with the mesh and the thickness.", "The cut breaks 11.6 Sc–Al (2.93 Å), 11.6 Y–Al (3.12 Å), 5.8 Y–Sc (3.47 Å), 2.9 Al–Al (3.13 Å), 2.9 Sc–Sc (3.50 Å) and 2.9 Y–Y (3.50 Å) bonds per nm², for the two new faces together.", "The slab is bare and stoichiometric. A learned potential (PET-OMat) chose its cut and starting positions, from which r²SCAN relaxed it. A reconstruction may have been missed, and no other thickness was tried."], "values": {"surface_energy_J_per_m2": 1.14, "work_function_eV": 3.45, "tensile_surface_stress_averaged_over_directions_N_per_m": 1.5, "outer_atoms_move_out_from_slab_middle_A": {"Al": -0.12}}, "structure": {"cell": {"a": 3.496, "c": 6.95}, "sites": [["Y", "1a", 0, 0, 0], ["Sc", "1b", 0, 0, 0.5], ["Al", "2h", 0.5, 0.5, 0.2749]], "relaxed_in": "r²SCAN", "starting_structure": "a calculated one from the Alexandria database", "slab": {"atoms": 48, "thickness_A": 14.8, "surface_cell": {"a": 6.99, "b": 9.86, "gamma": 90.0}}}, "ground_state": {"method": "r²SCAN", "program": "dft", "energy_above_hull_meV_per_atom": 35, "magnetic_order": "none"}, "notes_on_the_results": {"notes": ["Relaxing doubles the face's cell."]}, "run_times": {"this_property": ["The learned potential PET-OMat, first guess at the structure, which DFT may not use (4 atoms): 13 s on 4 vCPUs (AMD EPYC).", "The learned potential PET-OMat, screening and relaxations of candidate slabs, 3 runs (at most 112 atoms): from 17 s (1 face) to 2.8 min (14 faces) on 16 vCPUs, summing to 3.8 min.", "r²SCAN relaxation in a fixed cell, 3 runs (cell with vacuum): from 25 s (16 atoms, 66 k-points, 4 steps) to 93 s (48 atoms, 24 k-points, 6 steps) on 16 vCPUs (Intel Xeon), summing to 2.7 min.", "r²SCAN relaxation in a fixed cell (8 atoms, 121 k-points, cell with vacuum, 4 steps): 23 s on 4 vCPUs (Intel Xeon).", "r²SCAN single point, 4 runs: from 21 s (8 atoms, 1,296 k-points) to 1.7 min (48 atoms, 48 k-points, cell with vacuum) on 16 vCPUs (Intel Xeon), summing to 3.5 min.", "r²SCAN single point, 4 runs: from 14 s (4 atoms, 2,560 k-points) to 35 s (8 atoms, 1,216 k-points) on 4 vCPUs (Intel Xeon), summing to 1.7 min.", "Together these used 2.8 vCPU-hours.", "These runs were for 4 cuts of its faces together."]}}